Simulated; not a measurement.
{"reaction": "AlMe2(NHEt) → AlHMe2 + HN=CHMe", "what": "β-Hydride elimination from NHEt in (ethylamido)dimethylaluminium, in the gas", "ligands": {"Me": "methyl", "NHEt": "ethylamido"}, "about": "Each species is calculated as one uncharged molecule in vacuum, in its lowest form found, whatever its form in a real solid, liquid or vapour. Molecules are chosen to fill series, and some have never been made.", "series": ["β-Hydride elimination from NHEt in MMe2(NHEt), in the gas", "β-Hydride elimination from X in AlMe2X, in the gas"], "method": {"program": "The DFT code, in Gaussian basis sets, with all electrons and scalar relativity (X2C).", "structures": "Shapes, conformers and spins were searched with the learned potential OrbMol-v2. The lowest few of each spin were then relaxed in PBE0-D3(BJ), which also gave the harmonic vibrations. That used x2c-TZVPPall on C and H, and the energies' basis on other atoms.", "energies": "Single points on those structures, each with a search for lower electronic states, in x2c-TZVPPall (quadruple zeta from K on) with added diffuse functions, and with no counterpoise correction. Open shells are unrestricted, and so is a singlet where that lowers it. Each species has the spin that is lowest in ωB97M-V, which is the main method. ωB97M(2) is a double hybrid.", "CCSD(T)": "On restricted Hartree–Fock orbitals, in x2c-TZVPPall, plus MP2's change on going to x2c-QZVPPall with added diffuse functions. Hf to Hg instead have cc-pwCVTZ-PP and cc-pwCVQZ-PP, with core potentials. The valence is correlated, with any shells just under it, and the rest is frozen. It isn't extrapolated to a complete basis.", "thermal_terms": "An ideal gas at 1 bar, of rigid rotors with PBE0-D3(BJ)'s unscaled harmonic vibrations. The entropy of modes under about 100 cm⁻¹ is damped by Grimme's formula. Only one conformer counts, so entropies and free energies of floppy molecules are rough. All the methods share these terms, and the spin–orbit shift.", "charges_and_bond_orders": "Intrinsic charges and spin populations come from the DFT code's own form of intrinsic atomic orbitals, and bond orders are Wiberg–Mayer indices in similar orbitals.", "spin_orbit_coupling": "Only degenerate radicals' first-order lowering is counted, from their PBE0 orbitals, or for a free atom from the DFT code's built-in PBE atom."}, "check_against_measurements": "This kind of step is unchecked, as the check had no such case. On 16 measured enthalpies of reductive elimination (of H2, CH4, SiH4 or a halogen, mostly from groups 13 and 14), ωB97M-V is off by a mean of 11 kJ/mol (3.7%), and passes the marks that were set beforehand.", "check_of_the_search": "Of 139 random reactions that were searched again, with 2.5 times the effort and other random starts, 0 of 263 species and 2 of 32 saddles came out over 4 kJ/mol lower. The largest fall in a barrier was 41 kJ/mol (13%). The reaction enthalpies moved by a mean of 0.1 kJ/mol (0.04%). That leaves out 1 whose repeat hadn't ended.", "products_less_reactants": {"enthalpy_at_298_K_kJ_per_mol": {"ωB97M-V": 184.0, "PBE0-D3(BJ)": 191.8, "r²SCAN-D4": 188.9, "ωB97M(2)": 184.5, "CCSD(T)": 184.1}, "agreement": "The 5 values agree on its sign. They span 8 kJ/mol, or 4% of ωB97M-V's.", "its_parts_kJ_per_mol": {"ωB97M-V electronic energy": 203.8, "spin–orbit shift": 0.0, "PBE0-D3(BJ) zero-point energy": -21.9, "heating to 298 K": 2.1}, "PBE0-D3(BJ)_entropy_at_298_K_J_per_mol_K": 160, "ωB97M-V_Gibbs_energy_at_1_bar_kJ_per_mol": {"298 K": 136, "500 K": 102, "700 K": 68}, "D3(BJ)_dispersion's_part_of_PBE0's_value_kJ_per_mol": 9.2}, "barrier": {"path": "One step, in the reactant's spin, in which a hydrogen moves from the ligand's β carbon to the centre, through a four-membered ring. No other mechanism was searched, and one may be faster.", "search": "It's the lowest found in 16 tries with the learned potential OrbMol-v2, refined in PBE0-D3(BJ). Only the potential's own saddle, which lies close by, was followed downhill to both sides.", "check_against_measurements": "This reaction counts as unchecked, as the check had too few cases like it. A check on 9 measured activation energies (of β-hydride elimination from alkyls of B, Al and Ga, and of the decay of SiH4, Si2H6 and GeH4) missed its marks, as only 5 gave a saddle in PBE0. With ωB97M-V added for such saddles, 9 of the same cases give one, and ωB97M-V is off by a mean of 10 kJ/mol (6.3%), and most on Si2H6, whose saddle lies under its products. Its changes between like molecules are 83% off, and too few are clear for a verdict.", "notes": ["In enthalpy the saddle lies below the separate products, so parting those takes more than this barrier."], "from_the_separate_reactants_to_the_saddle_without_tunnelling": {"enthalpy_at_298_K_kJ_per_mol": {"ωB97M-V": 145.8, "PBE0-D3(BJ)": 138.8, "r²SCAN-D4": 127.6, "ωB97M(2)": 149.7, "CCSD(T)": 150.1}, "agreement": "The 5 values agree on its sign. They span 22 kJ/mol, or 15% of ωB97M-V's.", "its_parts_kJ_per_mol": {"ωB97M-V electronic energy": 161.0, "spin–orbit shift": 0.0, "PBE0-D3(BJ) zero-point energy": -13.2, "heating to 298 K": -2.0}, "PBE0-D3(BJ)_entropy_at_298_K_J_per_mol_K": -18, "ωB97M-V_Gibbs_energy_at_1_bar_kJ_per_mol": {"298 K": 151, "500 K": 153, "700 K": 154}, "D3(BJ)_dispersion's_part_of_PBE0's_value_kJ_per_mol": -2.2}, "saddle_in_PBE0-D3(BJ)": {"imaginary_wavenumber_cm⁻¹": 423, "breaking": [{"bond": "C–H", "length_Å": 1.881, "order": 0.21}, {"bond": "Al–N", "length_Å": 1.992, "order": 0.44}], "forming": [{"bond": "Al–H", "length_Å": 1.691, "order": 0.57}], "moving_hydrogen's_intrinsic_charge_e": -0.23, "centre's_intrinsic_charge_e": 1.01, "atoms_Å": "Al 0.000 0.000 0.000; C -0.767 -1.791 -0.181; H 0.020 -2.551 -0.224; H -1.364 -1.892 -1.091; H -1.416 -2.042 0.662; C 1.232 0.598 1.411; H 0.784 0.462 2.399; H 1.493 1.655 1.320; H 2.162 0.022 1.395; C -0.257 2.820 -2.085; C -0.222 1.344 -1.900; N 0.868 0.638 -1.675; H -1.247 3.221 -1.877; H -0.012 3.036 -3.130; H 0.476 3.317 -1.450; H -1.145 1.216 -0.265; H -1.074 0.793 -2.293; H 1.653 1.240 -1.442"}}, "rates": {"method": "Transition-state theory for this one path, with no tunnelling or recrossing. It's capped where the step or its reverse would outrun the collisions of hard spheres 5 Å across. It's the forward rate alone, in the high-pressure limit, so a small molecule at a reactor's pressure can be far slower, and a surface far faster. The rates aren't checked against measurements, and an error of 10 kJ/mol changes one 8-fold at 300 °C. The methods share their entropies, whose error can be tenfold too, and isn't in the spread.", "200 °C": {"log10_of_the_rate_per_s": {"ωB97M-V": -3.9, "PBE0-D3(BJ)": -3.1, "r²SCAN-D4": -2.4, "ωB97M(2)": -4.3, "CCSD(T)": -4.3}, "spread_across_methods_in_powers_of_ten": 1.9, "in_ωB97M-V": {"set_by": "the saddle", "ΔH_kJ_per_mol": 145, "log10_of_the_prefactor_of_exp(−ΔH/RT)_per_s": 12.2}}, "300 °C": {"log10_of_the_rate_per_s": {"ωB97M-V": -0.9, "PBE0-D3(BJ)": -0.3, "r²SCAN-D4": 0.7, "ωB97M(2)": -1.3, "CCSD(T)": -1.3}, "spread_across_methods_in_powers_of_ten": 2.0, "in_ωB97M-V": {"set_by": "the saddle", "ΔH_kJ_per_mol": 145, "log10_of_the_prefactor_of_exp(−ΔH/RT)_per_s": 12.3}}, "400 °C": {"log10_of_the_rate_per_s": {"ωB97M-V": 1.2, "PBE0-D3(BJ)": 1.7, "r²SCAN-D4": 2.6, "ωB97M(2)": 0.9, "CCSD(T)": 0.8}, "spread_across_methods_in_powers_of_ten": 1.7, "in_ωB97M-V": {"set_by": "the saddle", "ΔH_kJ_per_mol": 145, "log10_of_the_prefactor_of_exp(−ΔH/RT)_per_s": 12.4}}}, "species": [{"species": "AlMe2(NHEt)", "name": "(ethylamido)dimethylaluminium", "formula": "C4H12AlN", "spin": "singlet", "starts_relaxed": {"by the learned potential": 32, "by DFT, until clearly higher": 2}, "in_PBE0-D3(BJ)": {"bonds_to_the_centre": [{"ligand": "Me", "count": 2, "distances_Å": {"Al–C": 1.956}, "bond_order": 0.82, "relaxed_force_constant_N_per_m": 229, "ligand's_intrinsic_charge_e": -0.39}, {"ligand": "NHEt", "count": 1, "distances_Å": {"Al–N": 1.776}, "bond_order": 0.96, "relaxed_force_constant_N_per_m": 376, "ligand's_intrinsic_charge_e": -0.38}], "angles_degrees": {"C–Al–C": [124], "C–Al–N": [117, 118]}, "centre's_charge_e": {"intrinsic": 1.16, "Bader": 2.33}, "dipole_moment_D": 0.44, "highest_filled_level_eV": -6.57, "orbital_gap_eV": 6.18, "zero_point_energy_kJ_per_mol": 403.8, "entropy_at_298_K_J_per_mol_K": 418, "strongest_harmonic_infrared_bands_[cm⁻¹,km/mol]": [[713, 113], [774, 133], [1170, 116], [1220, 66], [3121, 68]], "atoms_Å": "Al 0.000 0.000 0.000; C -1.161 -1.484 -0.524; H -0.848 -2.431 -0.076; H -1.169 -1.621 -1.609; H -2.198 -1.308 -0.223; C 1.509 -0.159 1.230; H 1.188 -0.545 2.202; H 2.015 0.793 1.404; H 2.255 -0.864 0.850; C -0.845 2.424 -2.979; C -1.386 1.961 -1.637; N -0.350 1.597 -0.694; H -1.654 2.695 -3.661; H -0.248 1.637 -3.444; H -0.202 3.300 -2.856; H -2.034 2.744 -1.222; H -2.031 1.090 -1.790; H 0.234 2.387 -0.462"}}, {"species": "AlHMe2", "name": "hydridodimethylaluminium (DMAH)", "formula": "C2H7Al", "spin": "singlet", "starts_relaxed": {"by the learned potential": 16, "by DFT, until clearly higher": 1}, "in_PBE0-D3(BJ)": {"bonds_to_the_centre": [{"ligand": "H", "count": 1, "distances_Å": {"Al–H": 1.593}, "bond_order": 0.9, "relaxed_force_constant_N_per_m": 203, "ligand's_intrinsic_charge_e": -0.25}, {"ligand": "Me", "count": 2, "distances_Å": {"Al–C": 1.953}, "bond_order": 0.84, "relaxed_force_constant_N_per_m": 229, "ligand's_intrinsic_charge_e": -0.39}], "angles_degrees": {"C–Al–C": [121], "C–Al–H": [119, 120]}, "centre's_charge_e": {"intrinsic": 1.03, "Bader": 2.27}, "dipole_moment_D": 0.67, "highest_filled_level_eV": -7.76, "orbital_gap_eV": 6.87, "zero_point_energy_kJ_per_mol": 201.6, "entropy_at_298_K_J_per_mol_K": 316, "strongest_harmonic_infrared_bands_[cm⁻¹,km/mol]": [[710, 130], [740, 80], [776, 264], [1216, 54], [1884, 245]], "atoms_Å": "Al 0.000 0.000 0.000; H -1.112 -0.915 -0.681; C -0.494 1.126 1.518; H -1.527 1.475 1.458; H 0.158 1.996 1.629; H -0.413 0.551 2.447; C 1.837 -0.031 -0.665; H 2.546 -0.225 0.146; H 2.001 -0.779 -1.443; H 2.112 0.944 -1.080"}}, {"species": "HN=CHMe", "name": "ethanimine", "formula": "C2H5N", "smiles": "CC=N", "spin": "singlet"}], "run_times": ["search over shapes, conformers and spins, with the learned potential OrbMol-v2, 3 runs (8 to 18 atoms): 14 to 91 s each on 4 vCPUs (AMD EPYC).", "PBE0-D3(BJ) relaxations and vibrations, in the DFT code (18 atoms): 101 s on 8 vCPUs (AMD EPYC).", "single points in four functionals, with PBE0's charges and bond orders, in the DFT code, 2 runs (18 atoms): 57 to 86 s each on 8 vCPUs (AMD EPYC).", "PBE0-D3(BJ) relaxations and vibrations, in the DFT code, 2 runs (8 to 10 atoms): 19 to 80 s each on 4 vCPUs (AMD EPYC).", "single points in four functionals, with PBE0's charges and bond orders, in the DFT code, 2 runs (8 to 10 atoms): 29 to 32 s each on 4 vCPUs (AMD EPYC).", "CCSD(T) in a triple-zeta basis, and MP2 in a quadruple-zeta one, in the DFT code, 2 runs (18 atoms): 112 to 171 s each on 16 vCPUs (AMD EPYC).", "CCSD(T) in a triple-zeta basis, and MP2 in a quadruple-zeta one, in the DFT code, 2 runs (8 to 10 atoms): 8 to 14 s each on 8 vCPUs (AMD EPYC).", "search for the saddle point, with the learned potential OrbMol-v2 (18 atoms): 381 s on 4 vCPUs (Intel Xeon).", "PBE0-D3(BJ) saddle search and vibrations, in the DFT code (18 atoms): 77 s on 8 vCPUs (AMD EPYC)."]}